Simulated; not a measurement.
{"title": "A matched pair for the selective deposition of Si: SiCl₄, with no inhibitor, on bare SiGe and on SiO₂", "precursor": "SiCl₄ [silicon tetrachloride]", "series": ["Selective deposition: SiCl₄ [silicon tetrachloride], with no inhibitor, on two surfaces. The first is each member in turn, and the second is amorphous SiO₂ with 4.1 OH per nm²", "Selective deposition: each precursor, with no inhibitor, on two surfaces. The first is bare Si₀.₅Ge₀.₅(100), with buckled dimers (p(2×2)), and the second is amorphous SiO₂ with 4.1 OH per nm²"], "method": "Plane-wave PAW DFT, on periodic slabs. Learned potentials quenched any glass and proposed the poses and paths, and r²SCAN+rVV10 refined the lowest, so it gives the structures, bond lengths and charges. The other functionals' energies are single points on those structures, with hybrids only where the slab has a gap. A lower pose or path may exist, and only a few sorts of first reaction were searched.", "known_errors": "Such calculations failed our test of whether they predict a measured selectivity. A kinetic rule, which we fixed beforehand, turned their energies into a call of growth on one surface, on the other, or with no selectivity. It was right for 22 of 50 published cases (44%), where always saying “no selectivity” is right for 25. Of the 25 selective cases it got 6 and had 3 backwards, and it called 9 of the other 25 selective. Where all the functionals agreed it was right for 19 of 38. On 24 further cases it got 11, as does that same guess. This tests the slabs, the energies and that rule together, and says nothing of any one energy's accuracy. The simpler comparisons of rates that are given here weren't tested themselves, and neither they nor the methods' agreement should be read as a forecast of whether or where a film grows. Each surface is one small, ideal patch, which is taken to stay as it is. A rate is that of the most reactive site that was found, however scarce, so a face with few such sites can seem as reactive as one with many. Steps, grain boundaries, dirt, later reactions, the precursor's decomposition in the gas and the growth of nuclei are left out, so a ratio of first steps' rates isn't a film's selectivity. This method's transition states missed our check against measurements: r²SCAN+rVV10 put 18 of 19, mostly of small molecules on silicon and metals, lower against the gas than experiments do, and was off by 0.38 eV on average (76% of their mean size, or 3.7 decades in a rate at 250 °C), and rev-vdW-DF2 by 0.30 eV (59%). A second check judged r²SCAN+rVV10's mean errors by pass marks that we fixed beforehand. Its measurements are mostly of small molecules, and its desorptions mostly of weakly bound ones, near 200 K. The 55 free-energy barriers to desorption from metals were 22% off, mostly too high, which passes, but is no better than guessing one value for all (rev-vdW-DF2 was 30% off, mostly too low, and misses). Without Au and Ag r²SCAN+rVV10's error is 32%, which would miss. The 31 on bare oxides and graphite were 18% off, which passes (rev-vdW-DF2 was 29% off, and misses). The 20 prefactors of desorption were 1.5 decades off, mostly too high, which only just passes, but is no better than guessing one value for all. The 16 free-energy barriers to a first reaction on metals were 26% off, mostly too low, which misses (rev-vdW-DF2 was 26% off, mostly too low, and misses). The 14 free-energy barriers to a layer's decomposition on metals were 51% off, mostly too high, which misses, and is no better than guessing one value for all (rev-vdW-DF2 was 50% off, and misses). The worst was four times too high, in a perfect layer that left its fragments no free site, and 3 more layers gave no value. The 10 chances that a precursor reacts at a collision were 4.2 decades off, too high in 8, which misses, and is no better than guessing one value for all (rev-vdW-DF2 was 4.0 decades off, too high in 8, and misses). About half of those references are our estimates from the dose that saturates a face, whereas the calculation is for its best site. The 12 chances that H₂ or CH₄ reacts at a collision with a metal were 1.6 decades off, too high in 12, which passes (rev-vdW-DF2 was 1.0 decades off, too high in 10, and passes). The 43 full layers' densities were 27% off, which misses. On metals the outcome was right for 42 of 43 molecules that react on heating, and 18 of 27 that leave whole, which misses. Another 5 of its slowest cases hadn't ended. No rate was checked for a precursor of Mo, Ru or Hf, on a native oxide, or for any precursor on a layer. The SiO₂ slab isn't in its lowest form. The values here count from the slab as it was prepared, unless they say otherwise.", "definitions": "Energies are electronic ones, in eV, with no zero-point term. A binding energy, a top and a reaction energy count from the surface and the molecule apart, and are negative where they lie lower. A reaction's top is its highest saddle, or what stands in for one, and its products may lie higher still. Its barrier is that top above the whole molecule's bound state, as it's given. No barrier was searched between that state and the gas or a path's start, so the desorption barrier is taken as the binding's size. A reaction's values are those of the site where its path was followed, and its product may lie lower at another. A table of the fastest reaction's rates takes each method's own fastest at each temperature. A star marks what is bound to the surface, and ·H a molecule or ligand that has taken up a hydrogen.", "rates": {"about": "Rates are by transition-state theory, from each named method's energies on r²SCAN+rVV10's structures, with a value for each temperature. The spread is the range of the methods' logarithms. rev-vdW-DF2 and optB88-vdW are close kin, so their agreement shows little. Gases are ideal, with their translation, rigid rotation, symmetry number and spin. Calculated vibrations are r²SCAN+rVV10's harmonic ones, of the whole molecule and of the surface's light atoms that it engages. A small imaginary one counts as real, and any under 50 cm⁻¹ is raised to that. Every site is taken to cover 0.2 nm², to match the calculated one, to ignore its neighbours and to trap each molecule that strikes it while it's empty. Desorption follows from that by detailed balance. “At once” marks a constant over kT/h, about 10¹³ s⁻¹, where this theory fails and no spread is given. A reaction's rate is how fast an unreacted site is converted for good, if that were its only reaction. A product can fall back until its by-product leaves, or until a further step uses it up, which is assumed to take a second. Only the time that a site spends unreacted is counted, so a rate can exceed that step's. The rate includes the wait for a molecule, so it can't exceed the collisions, and methods that all reach that limit may still differ on the barrier. Tunnelling, other conformers and a weakly bound molecule's free gliding are left out, so the spread isn't the whole error. These are single steps on an ideal face, and not rates of growth.", "celsius": [400, 500, 600], "pressures_Pa": {"precursor": 10}}, "surfaces": {"bare SiGe": {"is": "bare Si₀.₅Ge₀.₅(100), with buckled dimers (p(2×2))", "note": "The alloy is one random arrangement, with each layer half Ge and every dimer Si–Ge, whereas Ge gathers at a real face.", "slab's_band_edges_from_the_vacuum_eV": {"r²SCAN+rVV10": {"highest_filled": -5.3, "lowest_empty": -4.73}, "HSE06-D3(BJ)": {"highest_filled": -5.44, "lowest_empty": -4.52}}}, "SiO₂": {"is": "amorphous SiO₂ with 4.1 OH per nm²", "note": "This is one patch of 1.5 nm² of one glass, whose sites differ from each other and from other patches'. It has strained small rings, and hollows about 5 Å deep.", "its_form_here": "These are the values of another form of the surface, 0.02 eV below the prepared one in r²SCAN+rVV10, to which it relaxed once a molecule was taken off.", "slab's_band_edges_from_the_vacuum_eV": {"r²SCAN+rVV10": {"highest_filled": -7.93, "lowest_empty": -1.73}, "HSE06-D3(BJ)": {"highest_filled": -8.87, "lowest_empty": -1.55}}}}, "precursor_on_the_clean_surfaces": {"bare SiGe": {"cell": "1.22 nm², 72 atoms before the gas, 2×2 k-points and 510 eV", "doubts": ["Scissions were searched for within a row of dimers. One across the trough between two rows is given only if a pose fell that way, and its top might be lower, as one molecule's was by 0.25 eV."], "whole_molecule": {"held_by": "no bond or hydrogen bond, going by distances", "shortest_distances_Å": {"its Cl to the face's Si": 3.36}, "binding_energy_eV": {"r²SCAN+rVV10": -0.45, "rev-vdW-DF2": -0.42, "optB88-vdW": -0.56, "HSE06-D3(BJ)": -0.66, "spread": "0.24 eV (53%)"}, "vibrations": "calculated", "desorption": {"log10_rate_constant_per_second": {"r²SCAN+rVV10": [13.0, "at once", "at once"], "rev-vdW-DF2": ["at once", "at once", "at once"], "optB88-vdW": [12.2, 12.6, 12.9], "HSE06-D3(BJ)": [11.5, 12.0, 12.3]}}}, "fastest_reaction_by_r²SCAN+rVV10_at_500_C": {"equation": "SiCl₄ → SiCl₃* + Cl* (one of its paths)", "doubts": ["Some of these results are doubtful; see the notes after them."], "sort": "scission of its Si–Cl bond", "lengths_at_its_top_Å": {"Si–Cl, parting": 2.07, "Si–Ge, forming": 2.8, "Cl–Si, forming": 3.8}, "barrier_eV": {"r²SCAN+rVV10": 0.43, "rev-vdW-DF2": 0.41, "optB88-vdW": 0.43, "HSE06-D3(BJ)": 0.44, "spread": "0.03 eV (7%)"}, "top_eV": {"r²SCAN+rVV10": -0.02, "rev-vdW-DF2": -0.01, "optB88-vdW": -0.13, "HSE06-D3(BJ)": -0.22, "spread": "0.21 eV"}, "reaction_energy_eV": {"r²SCAN+rVV10": -1.97, "rev-vdW-DF2": -1.75, "optB88-vdW": -1.91, "HSE06-D3(BJ)": -2.19, "spread": "0.44 eV (22%)"}, "vibrations": "calculated", "log10_prefactor_per_second_at_500_C": 12.1, "notes_on_the_results": {"doubts": ["Another proposed path, which might be lower, came to nothing in DFT.", "One of its bonds parts where no saddle was located, so its saddle is that of another stage."]}}, "other_reactions": [{"equation": "SiCl₄ → SiCl₃* + Cl* (one of its paths)", "r²SCAN+rVV10": {"reaction_energy_eV": -2.23}, "notes_on_the_results": {"doubts": ["No path was found."]}}]}, "SiO₂": {"cell": "1.45 nm², 101 atoms before the gas, 1×1 k-points and 540 eV", "whole_molecule": {"held_by": "1 hydrogen bond between its Cl and the face's H", "shortest_distances_Å": {"its Cl to the face's H": 2.3}, "bader_charge_of_the_bound_molecule_e": 0.03, "binding_energy_eV": {"r²SCAN+rVV10": -0.59, "rev-vdW-DF2": -0.54, "optB88-vdW": -0.79, "HSE06-D3(BJ)": -0.75, "ωB97M-V": -0.62, "spread": "0.25 eV (42%)"}, "vibrations": "calculated", "desorption": {"log10_prefactor_per_second_at_500_C": 15.3, "log10_rate_constant_per_second": {"r²SCAN+rVV10": [12.2, 12.6, 12.9], "rev-vdW-DF2": [12.5, 12.9, 13.1], "optB88-vdW": [10.7, 11.3, 11.7], "HSE06-D3(BJ)": [10.9, 11.5, 11.9], "ωB97M-V": [11.9, 12.4, 12.7], "spread": [1.8, 1.6, 1.4]}}}, "fastest_reaction_by_r²SCAN+rVV10_at_500_C": {"equation": "O–H* + SiCl₄ → O–SiCl₃* + HCl", "doubts": ["Some of these results are doubtful; see the notes after them."], "sort": "exchange of its Cl with the face's O–H", "lengths_at_its_top_Å": {"O–H, parting": 1.02, "Si–Cl, parting": 2.8, "H–Cl, forming": 2.19, "Si–O, forming": 1.76}, "barrier_eV": {"r²SCAN+rVV10": 1.0, "rev-vdW-DF2": 1.06, "optB88-vdW": 1.14, "HSE06-D3(BJ)": 1.16, "ωB97M-V": 1.05, "spread": "0.16 eV (16%)"}, "top_eV": {"r²SCAN+rVV10": 0.42, "rev-vdW-DF2": 0.51, "optB88-vdW": 0.36, "HSE06-D3(BJ)": 0.41, "ωB97M-V": 0.43, "spread": "0.15 eV (36%)"}, "desorption_barrier_of_the_by_product_eV": {"r²SCAN+rVV10": 0.32, "rev-vdW-DF2": 0.27, "optB88-vdW": 0.32, "HSE06-D3(BJ)": 0.32, "ωB97M-V": 0.25, "spread": "0.07 eV (22%)"}, "vibrations": "calculated", "log10_prefactor_per_second_at_500_C": 10.6, "notes_on_the_results": {"doubts": ["An approximate top stands in for its transition state, so its rate is rough.", "Its top is a saddle that a separate search of ours found, and wasn't converged again here."]}}}}, "comparison": {"about": "These are calculated steps on ideal slabs, and no forecast of whether or where a film grows, even where the methods agree. A rule that we built on such steps called 22 of 50 published cases of selective deposition rightly (44%), where always saying “no selectivity” gets 25. What follows comes from the same states as the rates above. The precursor's uptake is how often an empty site gains it for at least a second. Where the bound molecule stays that long, every collision is assumed to count, less any that a calculated saddle before that state turns back. Otherwise it's the collisions times the chance of its likeliest reaction that leaves its central atom there. It has a range where a product can fall back or carry that atom off, or where the whole molecule, if it ignored its neighbours, would fill most sites but leaves within a second, as the further step that uses that state up takes a second or no time. Where r²SCAN+rVV10 has a by-product leave within that second, its calculated exit is the further step, and gives no range.", "log10_of_the_precursor's_uptake_on_bare SiGe_over_that_on_SiO₂": {"r²SCAN+rVV10": [4.5, 3.9, "2.5 to 3.8"], "rev-vdW-DF2": [5.0, "3.5 to 4.7", "1.9 to 4.4"], "optB88-vdW": [4.8, "1.9 to 4.1"], "HSE06-D3(BJ)": [5.9, 5.2, "3.8 to 5.0"]}, "at_500_C": "By r²SCAN+rVV10, on bare SiGe the precursor is taken up by reacting (SiCl₄ → SiCl₃* + Cl* (one of its paths)), at about 10^0 s⁻¹. On bare SiGe part of that reaction's way has no calculated top, so the rate may be too high. On bare SiGe that reaction may have an easier way than the one that is given, so the rate may be too low. On bare SiGe a reaction whose path wasn't found could be faster. On SiO₂ the precursor is taken up by reacting (O–H* + SiCl₄ → O–SiCl₃* + HCl), at very roughly 10^-4 s⁻¹. On SiO₂ the top is approximate, so the rate is rough. Its calculated uptake is at least tenfold faster on bare SiGe by all 4 methods."}, "run_times": {"about": "Measured hours of all the calculations that this pair draws on, most of which other records share. A card is a GPU.", "programs": ["dft", "dft", "PET-MAD-S 1.6.0", "simple-dftd3 1.7"], "r²SCAN+rVV10": {"core_hours": 179.13}, "rev-vdW-DF2": {"core_hours": 7.69}, "optB88-vdW": {"core_hours": 5.77}, "HSE06-D3(BJ)": {"core_hours": 29.34, "card_hours": 0.02}, "ωB97M-V": {"core_hours": 6.26, "card_hours": 0.06}, "searches, and other runs": {"core_hours": 41.16, "card_hours": 0.05}}}